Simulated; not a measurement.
{"formula": "KCeCuCl6", "space_group": "C2/c", "property": "orbital make-up of the electronic states", "method": {"name": "r²SCAN+rVV10, with Löwdin's projections of the states", "program": "our DFT code", "known_error": "In our tests on 61 crystals, our DFT code and VASP agreed within 0.05 eV on a centre and 1 point on a share nine times in ten, but another choice of orbitals often changes a share by 10 to 60% of itself, and typically moves a centre by 0.1 eV, or by 0.3 for an early metal's d and 0.7 for a metal's p."}, "notes": ["Our DFT code projects the states on free atoms' orbitals, made orthogonal by Löwdin's method, and our own script averages over energy, so counts and shares are approximate.", "A shell's centre is the mean energy of the middle 80% of its filled states, over all its element's atoms, and its marks are the means around their 10% and 90% points. Its count includes its share of the bonds, so a formally empty shell has one too.", "Energies are from the Fermi level, and states are counted down to −12 eV, or −17 for K 3p, Ce 5d and Cl 3p. A shell may have gaps between its marks, so its centre is a mean and needn't be a level. Weight in a distant band can pull a mark far out, and the centre too.", "Densities of states are of both spins, and are converged to about 5%, except beside narrow peaks and in dips. Those at the Fermi level are averaged over about 0.1 eV, so beside a steep edge they take in its tail.", "The empty d shell of K isn't projected on, though those of Ca, Sr and Ba are. So the other atoms' figures take in part of that weight, and can read up to about a fifth higher than they would beside one of those three.", "The rest of the states lies in shells that aren't named, such as most elements' outer s, or in no orbital, as between the atoms. Most metals' empty p shells aren't projected on, so their neighbours' counts and shares take in part of that weight.", "The d shell of Ce is wide enough to take in part of the neighbours' states, so its weight in the filled states and at the Fermi level can be too high.", "These states are calculated without spin–orbit coupling, which would split Ce 4f.", "The remaining notes are on the crystal's structure and ground state.", "r²SCAN leaves the 4f electron of trivalent Ce at the Fermi level, which can make an insulator a metal. A partly filled 4f shell has several states in r²SCAN, and a calculation can end in one that is up to 0.1 eV per atom above the lowest. r²SCAN binds monovalent Cu in halides too weakly against divalent Cu and the metal, by 0.3 to 0.5 eV for each Cu atom in our tests against measurement. So it makes the real CuCl, CuBr and CuI unstable, and halides with less Cu too stable.", "Without a U, r²SCAN+rVV10 can turn an insulating oxide or halide with moments into a metal.", "r²SCAN+rVV10 can give a metal moments that are too large, or that the real one lacks, and can choose the wrong order."], "values": {"filled_shells": {"K 3p": {"electrons_per_atom": 6.0, "centre_eV": -12.93, "lower_mark_eV": -13.0, "upper_mark_eV": -12.9}, "Ce 5d": {"electrons_per_atom": 1.7, "centre_eV": null, "lower_mark_eV": null, "upper_mark_eV": -2.6}, "Ce 4f": {"electrons_per_atom": 1.1, "centre_eV": -0.79, "lower_mark_eV": -3.0, "upper_mark_eV": 0.0}, "Cu 3d": {"electrons_per_atom": 9.4, "centre_eV": -2.31, "lower_mark_eV": -4.2, "upper_mark_eV": -1.1}, "Cl 3p": {"electrons_per_atom": 5.5, "centre_eV": -3.18, "lower_mark_eV": -4.5, "upper_mark_eV": -2.0}}, "states_at_the_fermi_level_per_eV_per_atom": 1.08, "mean_states_per_eV_per_atom_in_ranges_from_the_fermi_level": {"−1.5 to 0 eV": 0.3, "−0.3 to 0 eV": 0.37, "0 to 0.3 eV": 0.37, "0 to 1.5 eV": 0.58}, "shares_at_the_fermi_level_percent": {"Ce 4f": 51, "Cu 3d": 31, "Cl 3p": 17, "the rest": 1}, "states_at_the_fermi_level_per_eV_per_atom_of_its_element": {"Ce 5d": 0.041, "Ce 4f": 4.91, "Cu 3d": 2.99, "Cl 3p": 0.27}}, "structure": {"cell": {"a": 6.933, "b": 11.196, "c": 13.445, "beta": 93.9}, "sites": [["K", "4a", 0, 0, 0], ["Ce", "4e", 0, 0.3367, 0.25], ["Cu", "4e", 0, 0.6778, 0.25], ["Cl", "8f", 0.1268, 0.4705, 0.8616], ["Cl", "8f", 0.1668, 0.1755, 0.8491], ["Cl", "8f", 0.1916, 0.1868, 0.3723]], "relaxed_in": "r²SCAN+rVV10", "starting_structure": "a calculated one from the Alexandria database"}, "ground_state": {"method": "r²SCAN+rVV10", "program": "our DFT code", "energy_above_hull_meV_per_atom": 78, "magnetic_order": "ferrimagnetic", "kind_of_order_is_decided_in_this_method": false}, "notes_on_the_results": {"notes": ["Part of Ce 5d lies far down, among the s bands, which pull its lower mark down to −15.5 eV, and can pull its centre too, which comes out at −5.34 eV, so neither is given as a value.", "Within 1.5 eV of the Fermi level the density of states, per eV and atom and averaged over about 0.1 eV, is highest (3.24) at the upper end of that range. Unaveraged, it is under 0.002, as in a gap or a very light band, from about +0.07 to +0.92 eV.", "The remaining notes are on the crystal's structure and ground state.", "The crystal's relaxation began in space group P-31c with 18 atoms in the primitive cell, and didn't keep that symmetry.", "The ground state's Fermi level lies less than 0.1 eV above a gap of about 0.8 eV, with 2 electrons between them for every 18 atoms, and less than 0.1 eV below a gap of about 0.9 eV, with 2 holes between them for every 18 atoms."]}, "run_times": {"this_property": ["Our DFT code, r²SCAN+rVV10 single point with density of states (36 atoms, 72 k-points, 300-point k-mesh for the density of states, spin-polarised): 50 min on 16 vCPUs (Intel Xeon)."]}}